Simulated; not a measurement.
{"formula": "K2AtF", "space_group": "P4/nmm", "property": "refractive index and optical absorption", "method": {"name": "r²SCAN+rVV10 by independent particles, moved to HSE06's gap, without excitons, local fields, phonons or spin–orbit coupling", "program": "dft", "known_error": "In our tests on 54 crystals with direct gaps over 1.2 eV, it missed the refractive index measured below the gap by 3% on average, while Abbe numbers were about a quarter too high, and absorption near the edge was often only half the measured."}, "notes": ["The onsets rest on HSE06's gap, which is too narrow in such halides, and leave out excitons, which lower a real edge and so take back part of that error. In our tests on five, that gap lay from 1.5 eV under the measured edge of absorption to 0.3 above it.", "The remaining notes are on the crystal's structure and ground state.", "Nearly all the compounds of At from which the hull is built are copies of like elements' compounds, so a missing competing phase is likelier than usual.", "Spin–orbit coupling, left out unless a result names it, is strong in At. In our r²SCAN tests it raised four astatides' formation energies by 0.2 eV per At atom, lowered KAtF₄'s by as much, and narrowed the astatides' gaps by up to 0.9 eV.", "The gap in r²SCAN+rVV10 is typically 20 to 30% too narrow, by our tests.", "With spin–orbit coupling a gap in r²SCAN+rVV10 is usually too narrow, so it needn't be nearer the real one than the gap without."], "caution": "Some of these results are doubtful; see the notes after them.", "structure": {"origin_choice": 2, "cell": {"a": 5.025, "c": 9.941}, "sites": [["K", "2a", 0.75, 0.25, 0], ["K", "2c", 0.25, 0.25, 0.3299], ["At", "2c", 0.25, 0.25, 0.6948], ["F", "2c", 0.25, 0.25, 0.0786]], "relaxed_in": "r²SCAN+rVV10", "starting_structure": "a guess, made by putting other elements into another crystal's structure, with its cell estimated from like compounds, by learned potentials and a fit to DFT's volumes"}, "values": {"refractive_index_at_long_wavelengths": 1.72, "electronic_permittivity": 2.94, "refractive_index_at_589_nm": 1.76, "refractive_index_at_589_nm_by_polarisation": {"across c": 1.76, "along c": 1.74}, "birefringence_at_long_wavelengths": 0.023, "birefringence_at_589_nm": 0.027, "abbe_number": 25, "onset_of_direct_absorption_at_1_per_μm_eV": 4.54, "onset_above_band_gap_eV": 0.03, "onset_of_direct_absorption_at_10_per_μm_eV": 5.02, "direct_absorption_at_589_nm_per_μm": 0, "efficiency_of_an_ideal_solar_cell_0.5_μm_thick_by_direct_absorption_percent": 0.0}, "ground_state": {"method": "r²SCAN+rVV10", "program": "dft", "energy_above_hull_meV_per_atom": 2, "magnetic_order": "none"}, "notes_on_the_results": {"notes": ["Every transition is moved up by 0.43 eV, which makes the least direct gap 4.53 eV, as in HSE06. That is also its band gap, to within 0.02 eV.", "The transition across r²SCAN+rVV10's least direct gap, at Γ, is allowed: its Kane energy 2|p|²/m is 5.91 eV, as a mean over polarisations (8.9 across c and 0.00 along c). That is summed over the 2 transitions within about 0.03 eV of the lowest. Another strong transition lies only 0.07 eV higher, and isn't counted.", "The polarisations' onsets lie close together: their spread, from where one reaches 1 per μm to where all do, is 0.07 eV.", "Up to 12 eV, the mean ε₂, smoothed by 0.1 eV, has peaks of 6.3 at 6.6 eV, 4.5 at 7.6 eV, 4.1 at 8.5 eV and 4.1 at 9.4 eV.", "Spin–orbit coupling, which is left out, narrows the least direct gap by 0.89 eV, and may move the onsets by as much."]}, "run_times": {"this_property": ["HSE06 single point with band energies (8 atoms, 18 k-points, bands at 4 k-points): 7 s on 16 vCPUs (AMD EPYC).", "r²SCAN+rVV10 single point with independent-particle optics, 2 runs (8 atoms, 64 k-points): 13 s (1 k-point for the optics, 22 empty bands) and 47 s (45 empty bands, k·p interpolation between the k-points) on 4 vCPUs (AMD EPYC).", "Together these used 5.9 vCPU-minutes."]}}